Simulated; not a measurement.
{"formula": "Y2AgZn5", "space_group": "Cmcm", "property": "Bader charges", "method": {"name": "r²SCAN, with Bader's analysis of the density", "program": "our DFT code", "known_error": "In our tests on over 100 crystals, our DFT code's and VASP's mean charges of an element differed by 0.01 e in the median, and by about 0.3 e at most, in perchlorates, where our DFT code's match a calculation with all the electrons."}, "notes": ["Sites are numbered by element in the order of the structure's list, and are given only where an element's atoms differ by 0.05 e or more.", "A Bader charge is not an oxidation state: in a salt it's usually smaller, and in an alloy it also counts how the atoms share the space.", "Our own script averages the atoms' charges, and gives any maximum of the density on a bond between two like atoms of a non-metal or metalloid to those atoms.", "Electrons between the atoms, as in an electride, count as an atom's unless the density has a maximum there."], "structure": {"cell": {"a": 4.227, "b": 16.037, "c": 8.949}, "sites": [["Y", "4a", 0, 0, 0], ["Y", "4c", 0, 0.1976, 0.25], ["Ag", "4c", 0, 0.5521, 0.25], ["Zn", "4c", 0, 0.393, 0.25], ["Zn", "8f", 0, 0.1873, 0.6087], ["Zn", "8f", 0, 0.3481, 0.5198]], "relaxed_in": "r²SCAN", "starting_structure": "a calculated one from the Alexandria database"}, "values": {"mean_charges_e": {"Y": 1.69, "Ag": -1.21, "Zn": -0.43}, "charges_of_unlike_sites_e": {"Y1": 1.72, "Y2": 1.65, "Zn1": -0.21, "Zn2": -0.47, "Zn3": -0.51}, "mean_basin_volumes_Å3": {"Y": 16.7, "Ag": 27.7, "Zn": 18.1}}, "ground_state": {"method": "r²SCAN", "program": "our DFT code", "energy_above_hull_meV_per_atom": 38, "magnetic_order": "none"}, "run_times": {"this_property": ["Our DFT code, r²SCAN single point with Bader charges (16 atoms, 270 k-points): 22 s on 16 vCPUs (AMD EPYC)."]}}